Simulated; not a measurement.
{"formula": "Ba6RhPd3", "space_group": "P2_1/c", "property": "relaxed structure and formation energy", "method": {"name": "r²SCAN", "program": "dft", "known_error": "On alloys and other crystals with few anions or none in our tests, it missed measured formation enthalpies by 0.05 eV per atom and volumes by 1.5% on average. Its competing phases and elements may have used any of our builds. Put on one zero, their energies agreed within 0.13 meV per atom in nine of ten, but about one magnetic run in fifty ended in another state."}, "notes": ["A learned potential took the relaxation's first steps, and DFT finished it. No distortion of lower symmetry was looked for, except any that an order of spins or orbitals brings, so the crystal may be unstable against one.", "The hull is built from a list of measured and predicted phases of these elements, in the same method. Most of those were relaxed by a learned potential and then loosely by DFT, which in a few left the potential's cell as it was.", "In our tests the cohesive energies of 22 transition metals missed by 0.4 eV per atom on average, and a compound carries its elements' errors in proportion.", "The states at the Fermi level are averaged over about 0.1 eV.", "A label such as Ba1 counts that element's sites, in the structure's order.", "The formation energy is relative to bcc Ba, fcc Rh and fcc Pd (ferromagnetic in r²SCAN, unlike the real metal; the moments lower that metal by about 10 meV per Pd atom).", "Our list of phases has no other structure of this formula, so none was compared."], "structure": {"cell": {"a": 7.752, "b": 8.383, "c": 13.672, "beta": 123.72}, "sites": [["Ba", "4e", 0.0932, 0.0666, 0.2446], ["Ba", "4e", 0.2453, 0.6857, 0.0758], ["Ba", "4e", 0.3878, 0.1746, 0.0687], ["Rh", "2a", 0, 0, 0], ["Pd", "2d", 0.5, 0, 0.5], ["Pd", "4e", 0.2919, 0.0989, 0.7546]], "relaxed_in": "r²SCAN", "before_relaxation": {"source": "a calculated one from the Alexandria database", "space_group": "P2_1/c", "cell": {"a": 7.787, "b": 8.505, "c": 13.811, "beta": 123.69}, "sites": [["Ba", "4e", 0.0934, 0.0612, 0.2456], ["Ba", "4e", 0.2402, 0.684, 0.0739], ["Ba", "4e", 0.3934, 0.1743, 0.0698], ["Rh", "2a", 0, 0, 0], ["Pd", "2d", 0.5, 0, 0.5], ["Pd", "4e", 0.2939, 0.1034, 0.7523]]}}, "values": {"formation_energy_eV_per_atom": -0.391, "energy_above_hull_meV_per_atom": 52, "cohesive_energy_eV_per_atom": 3.39, "band_gap_eV": 0.0, "states_at_fermi_level_per_eV_per_atom": 0.6, "unenhanced_sommerfeld_coefficient_mJ_per_K2_per_mol_of_atoms": 1.42, "density_g_per_cm3": 5.6, "volume_Å3_per_atom": 36.95, "magnetic_order": "none", "dimensions_of_bonding": 3, "is_polar": false, "nearest_neighbours_Å": {"Ba–Rh": 2.99, "Ba–Pd": 3.11}, "neighbours": {"Ba1": "1 Rh at 3.05 Å and 3 Pd (1 at 3.17, 1 at 3.20 and 1 at 3.30 Å)", "Ba2": "1 Rh at 3.07 Å and 3 Pd (1 at 3.11, 1 at 3.29 and 1 at 3.50 Å)", "Ba3": "1 Rh at 2.99 Å and 4 Pd at 3.16 to 3.98 Å", "Rh": "6 Ba (2 at 2.99, 2 at 3.05 and 2 at 3.07 Å) [octahedron, angles 86 to 94°]", "Pd1": "6 Ba (2 at 3.11, 2 at 3.16 and 2 at 3.20 Å) [octahedron, angles 85 to 95°]", "Pd2": "7 Ba at 3.17 to 3.98 Å"}, "lowest_mixture_of_other_formulas": [{"formula": "BaPd", "space_group": "P6_3/mmc", "share_of_atoms": 0.6, "formation_energy_eV_per_atom": -0.589, "structure_is_from": "the Materials Project"}, {"formula": "Ba3Rh", "space_group": "C2/m", "share_of_atoms": 0.4, "formation_energy_eV_per_atom": -0.224, "structure_is_by_analogy": true}], "energy_above_that_mixture_meV_per_atom": 52}, "notes_on_the_results": {"notes": ["No lower state came from starting with parallel or opposed spins."]}, "run_times": {"relaxation_and_ground_state": ["The learned potential PET-MAD, first guess at the structure, which DFT may not use (20 atoms): 13 s on 4 vCPUs (AMD EPYC).", "r²SCAN single point, 12 runs (20 atoms): from 7 s (54 k-points, light settings) to 49 s (54 k-points, spin-polarised, light settings) on 16 vCPUs, summing to 6.1 min.", "r²SCAN relaxation, 2 runs (20 atoms): 33 s (126 k-points, 2 steps) and 44 s (60 k-points, 7 steps) on 16 vCPUs (Intel Xeon).", "r²SCAN single point with band energies (20 atoms, 72 k-points, bands at 126 k-points): 69 s on 16 vCPUs (Intel Xeon).", "Together these used 2.3 vCPU-hours."]}}